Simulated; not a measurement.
{"material": "amorphous La₁O₁.₂₉N₀.₁₄ on 4H-SiC", "family": "amorphous insulators on GaN and silicon carbide", "design": {"channel": "4H-SiC", "host": "La", "guest": "La", "share": 0.1, "nitrogen": 0.1}, "what": "one periodic stack of amorphous La₁O₁.₂₉N₀.₁₄ and 4H-SiC(0001), with two interfaces", "formula": "La34C120H24N6O54Si120", "method": "Quenched from the melt with the learned potential PET-MAD, and partly relaxed in r²SCAN with the channel's inner planes held. The barriers use this stack's line-up, HSE06 edges for the channel, and dielectric-dependent PBE0 edges for the vibrating glass. The channel is two mirrored halves, whose backs are capped with hydrogen and face each other across a gap.", "check_against_measurements": {"summary": "Barriers for holes were compared with 18 photoemission values from three groups, mostly of simple oxides on GaN. A change of insulator within one group's values was 0.63 eV off, against 1.03 eV for predicting no change, but among the metal oxides alone it was hardly better than predicting no change. Barriers for electrons failed the same check (1.6 eV off, no better than no change), and oxynitrides, the interface's own dipole and the other properties are unchecked.", "properties": {"barrier for holes": {"bar": "missed, with an error in a change of 0.63 eV, where 0.5 was allowed and predicting no change gives 1.03", "least_change_taken_as_resolved": "0.65 eV"}}, "failed": {"barrier for electrons": "an error in a change of 1.63 eV, against a bar of 0.50 and 1.60 for predicting no change"}}, "known_limit": "Against 12 measured cases on GaN and SiC, ten of this method's conduction edges were within about 0.8 eV, as often high as low. MgO's was about 3 eV too low, and that of an oxide of Al and Ti 1.5 eV too high. So a change in the barrier for electrons between insulators was no better than predicting none.", "caveats": ["By our own rule, a cell is partly crystallised if its cations' strongest Bragg peak is over half a perfect crystal's. Glassy ones have 0.15 to 0.4 of it, and some lie between.", "The hybrid's gaps of these glasses can miss those of real films by about 2 eV either way. Silica's is 9.9 eV against a measured 8.9 (Afanas'ev and Stesmans, 2000), and MgO's barriers on GaN are 2.3 eV for holes and 0.1 for electrons, against a measured 1.2 and 2.8 (Supardan and colleagues, 2019)."], "quench_ps": 14.1, "partly_crystallised": false, "strongest_bragg_peak_of_the_cations": 0.498, "barriers_ev": {"electrons": -0.042, "holes": 0.823}, "r2scan_gap_at_one_k_point_ev": 1.451, "largest_force_left_ev_angstrom": 0.075, "structure_from_learned_potential": {"lattice_angstrom": [[9.228, 5.328, 0.0], [-9.228, 5.328, 0.0], [0.0, 0.0, 46.208]], "sites_fractional": [["Si", 0.9986, 0.5056, 0.5944], ["Si", 0.1624, 0.8388, 0.598], ["Si", 0.9902, 0.9956, 0.594], ["Si", 0.1627, 0.3283, 0.5955], ["Si", 0.3322, 0.6639, 0.594], ["Si", 0.3402, 0.1716, 0.5948], ["Si", 0.4977, 0.4971, 0.5851], ["Si", 0.6602, 0.8324, 0.5923], ["Si", 0.4983, 0.0013, 0.5948], ["Si", 0.6711, 0.3399, 0.5928], ["Si", 0.8266, 0.6646, 0.5918], ["Si", 0.8324, 0.1696, 0.5949], ["C", 0.1672, 0.6711, 0.5815], ["C", 0.3316, 0.0006, 0.5811], ["C", 0.1644, 0.164, 0.5812], ["C", 0.3276, 0.4956, 0.5796], ["C", 0.4952, 0.833, 0.5796], ["C", 0.5027, 0.3334, 0.5778], ["C", 0.6632, 0.6682, 0.5776], ["C", 0.8282, 0.0008, 0.5797], ["C", 0.6657, 0.1683, 0.5805], ["C", 0.8347, 0.5031, 0.5785], ["C", 0.9959, 0.8325, 0.5803], ["C", 0.0001, 0.3362, 0.581], ["Si", 0.1669, 0.6684, 0.5398], ["Si", 0.3324, 0.9994, 0.5398], ["Si", 0.1659, 0.1657, 0.5397], ["Si", 0.3313, 0.4989, 0.5381], ["Si", 0.4987, 0.8338, 0.5389], ["Si", 0.5004, 0.3325, 0.5375], ["Si", 0.6667, 0.6674, 0.5372], ["Si", 0.8326, 0.0006, 0.5389], ["Si", 0.6665, 0.1666, 0.5393], ["Si", 0.8342, 0.5005, 0.5383], ["Si", 0.0004, 0.8335, 0.5393], ["Si", 1.0, 0.3337, 0.5395], ["C", 0.1667, 0.5, 0.5251], ["C", 0.3333, 0.8333, 0.5251], ["C", 0.1667, 1.0, 0.5251], ["C", 0.3333, 0.3333, 0.5251], ["C", 0.5, 0.6667, 0.5251], ["C", 0.5, 0.1667, 0.5251], ["C", 0.6667, 0.5, 0.5251], ["C", 0.8333, 0.8333, 0.5251], ["C", 0.6667, 1.0, 0.5251], ["C", 0.8333, 0.3333, 0.5251], ["C", 0.0, 0.6667, 0.5251], ["C", 0.0, 0.1667, 0.5251], ["Si", 0.1667, 0.5, 0.4841], ["Si", 0.3333, 0.8333, 0.4841], ["Si", 0.1667, 1.0, 0.4841], ["Si", 0.3333, 0.3333, 0.4841], ["Si", 0.5, 0.6667, 0.4841], ["Si", 0.5, 0.1667, 0.4841], ["Si", 0.6667, 0.5, 0.4841], ["Si", 0.8333, 0.8333, 0.4841], ["Si", 0.6667, 1.0, 0.4841], ["Si", 0.8333, 0.3333, 0.4841], ["Si", 0.0, 0.6667, 0.4841], ["Si", 0.0, 0.1667, 0.4841], ["C", 0.1667, 0.6667, 0.4704], ["C", 0.3333, 0.0, 0.4704], ["C", 0.1667, 0.1667, 0.4704], ["C", 0.3333, 0.5, 0.4704], ["C", 0.5, 0.8333, 0.4704], ["C", 0.5, 0.3333, 0.4704], ["C", 0.6667, 0.6667, 0.4704], ["C", 0.8333, 0.0, 0.4704], ["C", 0.6667, 0.1667, 0.4704], ["C", 0.8333, 0.5, 0.4704], ["C", 0.0, 0.8333, 0.4704], ["C", 0.0, 0.3333, 0.4704], ["Si", 0.1667, 0.6667, 0.4296], ["Si", 0.3333, 0.0, 0.4296], ["Si", 0.1667, 0.1667, 0.4296], ["Si", 0.3333, 0.5, 0.4296], ["Si", 0.5, 0.8333, 0.4296], ["Si", 0.5, 0.3333, 0.4296], ["Si", 0.6667, 0.6667, 0.4296], ["Si", 0.8333, 0.0, 0.4296], ["Si", 0.6667, 0.1667, 0.4296], ["Si", 0.8333, 0.5, 0.4296], ["Si", 0.0, 0.8333, 0.4296], ["Si", 0.0, 0.3333, 0.4296], ["C", 1.0, 0.5, 0.4161], ["C", 0.1667, 0.8333, 0.4161], ["C", 0.0, 0.0, 0.4161], ["C", 0.1667, 0.3333, 0.4161], ["C", 0.3333, 0.6667, 0.4161], ["C", 0.3333, 0.1667, 0.4161], ["C", 0.5, 0.5, 0.4161], ["C", 0.6667, 0.8333, 0.4161], ["C", 0.5, 1.0, 0.4161], ["C", 0.6667, 0.3333, 0.4161], ["C", 0.8333, 0.6667, 0.4161], ["C", 0.8333, 0.1667, 0.4161], ["Si", 1.0, 0.5, 0.3751], ["Si", 0.1667, 0.8333, 0.3751], ["Si", 0.0, 0.0, 0.3751], ["Si", 0.1667, 0.3333, 0.3751], ["Si", 0.3333, 0.6667, 0.3751], ["Si", 0.3333, 0.1667, 0.3751], ["Si", 0.5, 0.5, 0.3751], ["Si", 0.6667, 0.8333, 0.3751], ["Si", 0.5, 1.0, 0.3751], ["Si", 0.6667, 0.3333, 0.3751], ["Si", 0.8333, 0.6667, 0.3751], ["Si", 0.8333, 0.1667, 0.3751], ["C", 0.1667, 0.6667, 0.3615], ["C", 0.3333, 0.0, 0.3615], ["C", 0.1667, 0.1667, 0.3615], ["C", 0.3333, 0.5, 0.3615], ["C", 0.5, 0.8333, 0.3615], ["C", 0.5, 0.3333, 0.3615], ["C", 0.6667, 0.6667, 0.3615], ["C", 0.8333, 0.0, 0.3615], ["C", 0.6667, 0.1667, 0.3615], ["C", 0.8333, 0.5, 0.3615], ["C", 0.0, 0.8333, 0.3615], ["C", 0.0, 0.3333, 0.3615], ["H", 0.1667, 0.6667, 0.3383], ["H", 0.3333, 0.0, 0.3383], ["H", 0.1667, 0.1667, 0.3383], ["H", 0.3333, 0.5, 0.3383], ["H", 0.5, 0.8333, 0.3383], ["H", 0.5, 0.3333, 0.3383], ["H", 0.6667, 0.6667, 0.3383], ["H", 0.8333, 0.0, 0.3383], ["H", 0.6667, 0.1667, 0.3383], ["H", 0.8333, 0.5, 0.3383], ["H", 0.0, 0.8333, 0.3383], ["H", 0.0, 0.3333, 0.3383], ["Si", 0.0024, 0.4972, 0.9987], ["Si", 0.1686, 0.835, 0.9984], ["Si", 0.995, 0.9953, 0.9995], ["Si", 0.1678, 0.326, 0.9986], ["Si", 0.3326, 0.6667, 0.9966], ["Si", 0.3426, 0.1689, 0.9988], ["Si", 0.5026, 0.5023, 0.9977], ["Si", 0.6639, 0.8338, 0.9997], ["Si", 0.5097, 0.0039, 0.0002], ["Si", 0.6736, 0.3361, 0.0001], ["Si", 0.8341, 0.6667, 0.9993], ["Si", 0.8362, 0.1666, 0.0059], ["C", 0.1664, 0.6666, 0.0123], ["C", 0.338, 0.0004, 0.0126], ["C", 0.1686, 0.1614, 0.0126], ["C", 0.3332, 0.4981, 0.0118], ["C", 0.4988, 0.8325, 0.0135], ["C", 0.5053, 0.3363, 0.013], ["C", 0.6677, 0.6678, 0.013], ["C", 0.8326, 0.9978, 0.0147], ["C", 0.6705, 0.1701, 0.0152], ["C", 0.8379, 0.5017, 0.0134], ["C", 0.0012, 0.8328, 0.0131], ["C", 0.0056, 0.3339, 0.0139], ["Si", 0.1667, 0.6669, 0.0535], ["Si", 0.3337, 0.9996, 0.0539], ["Si", 0.1674, 0.1658, 0.0538], ["Si", 0.3335, 0.4999, 0.0533], ["Si", 0.4989, 0.8324, 0.0541], ["Si", 0.5008, 0.3342, 0.054], ["Si", 0.6663, 0.6665, 0.0539], ["Si", 0.8331, 0.9993, 0.0552], ["Si", 0.6669, 0.1672, 0.0555], ["Si", 0.8344, 0.5008, 0.0542], ["Si", 0.0004, 0.8331, 0.0541], ["Si", 0.0015, 0.334, 0.0549], ["C", 0.1667, 0.5, 0.068], ["C", 0.3333, 0.8333, 0.068], ["C", 0.1667, 1.0, 0.068], ["C", 0.3333, 0.3333, 0.068], ["C", 0.5, 0.6667, 0.068], ["C", 0.5, 0.1667, 0.068], ["C", 0.6667, 0.5, 0.068], ["C", 0.8333, 0.8333, 0.068], ["C", 0.6667, 1.0, 0.068], ["C", 0.8333, 0.3333, 0.068], ["C", 0.0, 0.6667, 0.068], ["C", 0.0, 0.1667, 0.068], ["Si", 0.1667, 0.5, 0.109], ["Si", 0.3333, 0.8333, 0.109], ["Si", 0.1667, 1.0, 0.109], ["Si", 0.3333, 0.3333, 0.109], ["Si", 0.5, 0.6667, 0.109], ["Si", 0.5, 0.1667, 0.109], ["Si", 0.6667, 0.5, 0.109], ["Si", 0.8333, 0.8333, 0.109], ["Si", 0.6667, 1.0, 0.109], ["Si", 0.8333, 0.3333, 0.109], ["Si", 0.0, 0.6667, 0.109], ["Si", 0.0, 0.1667, 0.109], ["C", 0.1667, 0.6667, 0.1226], ["C", 0.3333, 0.0, 0.1226], ["C", 0.1667, 0.1667, 0.1226], ["C", 0.3333, 0.5, 0.1226], ["C", 0.5, 0.8333, 0.1226], ["C", 0.5, 0.3333, 0.1226], ["C", 0.6667, 0.6667, 0.1226], ["C", 0.8333, 0.0, 0.1226], ["C", 0.6667, 0.1667, 0.1226], ["C", 0.8333, 0.5, 0.1226], ["C", 0.0, 0.8333, 0.1226], ["C", 0.0, 0.3333, 0.1226], ["Si", 0.1667, 0.6667, 0.1635], ["Si", 0.3333, 0.0, 0.1635], ["Si", 0.1667, 0.1667, 0.1635], ["Si", 0.3333, 0.5, 0.1635], ["Si", 0.5, 0.8333, 0.1635], ["Si", 0.5, 0.3333, 0.1635], ["Si", 0.6667, 0.6667, 0.1635], ["Si", 0.8333, 0.0, 0.1635], ["Si", 0.6667, 0.1667, 0.1635], ["Si", 0.8333, 0.5, 0.1635], ["Si", 0.0, 0.8333, 0.1635], ["Si", 0.0, 0.3333, 0.1635], ["C", 1.0, 0.5, 0.177], ["C", 0.1667, 0.8333, 0.177], ["C", 0.0, 0.0, 0.177], ["C", 0.1667, 0.3333, 0.177], ["C", 0.3333, 0.6667, 0.177], ["C", 0.3333, 0.1667, 0.177], ["C", 0.5, 0.5, 0.177], ["C", 0.6667, 0.8333, 0.177], ["C", 0.5, 1.0, 0.177], ["C", 0.6667, 0.3333, 0.177], ["C", 0.8333, 0.6667, 0.177], ["C", 0.8333, 0.1667, 0.177], ["Si", 1.0, 0.5, 0.218], ["Si", 0.1667, 0.8333, 0.218], ["Si", 0.0, 0.0, 0.218], ["Si", 0.1667, 0.3333, 0.218], ["Si", 0.3333, 0.6667, 0.218], ["Si", 0.3333, 0.1667, 0.218], ["Si", 0.5, 0.5, 0.218], ["Si", 0.6667, 0.8333, 0.218], ["Si", 0.5, 1.0, 0.218], ["Si", 0.6667, 0.3333, 0.218], ["Si", 0.8333, 0.6667, 0.218], ["Si", 0.8333, 0.1667, 0.218], ["C", 0.1667, 0.6667, 0.2316], ["C", 0.3333, 0.0, 0.2316], ["C", 0.1667, 0.1667, 0.2316], ["C", 0.3333, 0.5, 0.2316], ["C", 0.5, 0.8333, 0.2316], ["C", 0.5, 0.3333, 0.2316], ["C", 0.6667, 0.6667, 0.2316], ["C", 0.8333, 0.0, 0.2316], ["C", 0.6667, 0.1667, 0.2316], ["C", 0.8333, 0.5, 0.2316], ["C", 0.0, 0.8333, 0.2316], ["C", 0.0, 0.3333, 0.2316], ["H", 0.1667, 0.6667, 0.2548], ["H", 0.3333, 0.0, 0.2548], ["H", 0.1667, 0.1667, 0.2548], ["H", 0.3333, 0.5, 0.2548], ["H", 0.5, 0.8333, 0.2548], ["H", 0.5, 0.3333, 0.2548], ["H", 0.6667, 0.6667, 0.2548], ["H", 0.8333, 0.0, 0.2548], ["H", 0.6667, 0.1667, 0.2548], ["H", 0.8333, 0.5, 0.2548], ["H", 0.0, 0.8333, 0.2548], ["H", 0.0, 0.3333, 0.2548], ["La", 0.5487, 0.5705, 0.6495], ["N", 0.1508, 0.8446, 0.6354], ["O", 0.3101, 0.8428, 0.7413], ["O", 0.6816, 0.3611, 0.6275], ["O", 0.4843, 0.8662, 0.8359], ["O", 0.6907, 0.3333, 0.965], ["La", 0.3732, 0.8727, 0.9341], ["La", 0.7207, 0.9989, 0.8011], ["N", 0.779, 0.1908, 0.8372], ["O", 0.416, 0.3137, 0.7797], ["O", 0.7217, 0.9675, 0.7474], ["O", 0.8378, 0.1748, 0.6303], ["O", 0.1654, 0.3634, 0.7063], ["O", 0.9915, 0.5156, 0.6298], ["O", 0.561, 0.2995, 0.8524], ["La", 0.5266, 0.0718, 0.8656], ["O", 0.1628, 0.3239, 0.6313], ["O", 0.1158, 0.6199, 0.6869], ["La", 0.2106, 0.4738, 0.9284], ["La", 0.5523, 0.0177, 0.7281], ["La", 0.7685, 0.9733, 0.6637], ["O", 0.3166, 0.0496, 0.8279], ["O", 0.6512, 0.2203, 0.9054], ["La", 0.9816, 0.6379, 0.9298], ["O", 0.9685, 0.9873, 0.6292], ["La", 0.7964, 0.1936, 0.9385], ["O", 0.266, 0.6065, 0.7881], ["O", 0.2141, 0.7033, 0.8977], ["O", 0.003, 0.8587, 0.9084], ["O", 0.6662, 0.8487, 0.9651], ["La", 0.1594, 0.0753, 0.9334], ["La", 0.1499, 0.1118, 0.7983], ["O", 0.1062, 0.8783, 0.7789], ["O", 0.7995, 0.188, 0.6952], ["O", 0.1399, 0.6983, 0.835], ["La", 0.3638, 0.3303, 0.7236], ["La", 0.9574, 0.17, 0.7319], ["O", 0.9954, 0.4749, 0.9635], ["O", 0.3349, 0.0859, 0.6966], ["La", 0.904, 0.6444, 0.7744], ["O", 0.1677, 0.218, 0.8946], ["La", 0.5848, 0.2732, 0.8041], ["La", 0.567, 0.3737, 0.9305], ["La", 0.3079, 0.8547, 0.7963], ["O", 0.9711, 0.0103, 0.6971], ["La", 0.3161, 0.6463, 0.8564], ["La", 0.3652, 0.345, 0.8634], ["La", 0.7535, 0.688, 0.8373], ["La", 0.2127, 0.5887, 0.7329], ["N", 0.3722, 0.2, 0.6306], ["La", 0.8155, 0.4095, 0.8696], ["O", 0.4448, 0.572, 0.7376], ["O", 0.5026, 0.9997, 0.6305], ["O", 0.7879, 0.0134, 0.9062], ["O", 0.725, 0.7258, 0.6784], ["La", 0.948, 0.1434, 0.8697], ["O", 0.5366, 0.8632, 0.6926], ["La", 0.4509, 0.5482, 0.7894], ["O", 0.834, 0.6659, 0.964], ["O", 0.1503, 0.2987, 0.9636], ["O", 0.9901, 0.4657, 0.7593], ["O", 0.9675, 0.9822, 0.9647], ["N", 0.7616, 0.5533, 0.9002], ["O", 0.9025, 0.7183, 0.7276], ["La", 0.1342, 0.8821, 0.865], ["O", 0.9614, 0.1714, 0.7856], ["O", 0.3251, 0.0276, 0.896], ["O", 0.3604, 0.1765, 0.9636], ["O", 0.5106, 0.5043, 0.9625], ["O", 0.1884, 0.3377, 0.8308], ["O", 0.9584, 0.948, 0.8407], ["O", 0.5431, 0.0288, 0.9656], ["O", 0.6448, 0.8114, 0.6271], ["O", 0.3408, 0.6453, 0.6291], ["La", 0.5496, 0.2132, 0.6621], ["La", 0.9429, 0.6859, 0.663], ["N", 0.7165, 0.7075, 0.7877], ["O", 0.1566, 0.1353, 0.7477], ["La", 0.0248, 0.4009, 0.8047], ["La", 0.1711, 0.11, 0.6572], ["La", 0.0151, 0.3718, 0.6636], ["O", 0.5537, 0.0632, 0.7805], ["O", 0.169, 0.8459, 0.9625], ["O", 0.5101, 0.5733, 0.8383], ["N", 0.3241, 0.672, 0.9602], ["La", 0.1358, 0.9284, 0.7274], ["O", 0.7927, 0.6491, 0.6263], ["O", 0.9645, 0.3549, 0.9015], ["O", 0.5193, 0.4038, 0.6848], ["La", 0.6965, 0.7515, 0.7271], ["La", 0.3288, 0.8021, 0.6605], ["La", 0.7636, 0.796, 0.9285], ["O", 0.8067, 0.5, 0.8177], ["O", 0.3784, 0.527, 0.8919]]}, "structure_after_r2scan": {"lattice_angstrom": [[9.228, 5.328, 0.0], [-9.228, 5.328, 0.0], [0.0, 0.0, 46.208]], "sites_fractional": [["Si", 0.9982, 0.5046, 0.5943], ["Si", 0.164, 0.8377, 0.5976], ["Si", 0.9916, 0.9962, 0.5941], ["Si", 0.1619, 0.3277, 0.595], ["Si", 0.3318, 0.6638, 0.5935], ["Si", 0.3369, 0.1683, 0.5948], ["Si", 0.4958, 0.4969, 0.5819], ["Si", 0.6596, 0.832, 0.5925], ["Si", 0.4984, 0.0008, 0.5943], ["Si", 0.6699, 0.3418, 0.5931], ["Si", 0.8308, 0.6657, 0.5915], ["Si", 0.8318, 0.1695, 0.5949], ["C", 0.1667, 0.6696, 0.5812], ["C", 0.3317, 0.9999, 0.5807], ["C", 0.1642, 0.1638, 0.581], ["C", 0.3274, 0.4956, 0.5793], ["C", 0.4956, 0.8328, 0.5794], ["C", 0.5002, 0.3328, 0.5782], ["C", 0.6635, 0.6668, 0.5781], ["C", 0.8283, 0.0003, 0.5801], ["C", 0.6655, 0.1698, 0.5808], ["C", 0.8343, 0.5024, 0.5785], ["C", 0.9976, 0.8337, 0.5802], ["C", 0.9996, 0.3356, 0.5809], ["Si", 0.1668, 0.6685, 0.5398], ["Si", 0.332, 0.9989, 0.5397], ["Si", 0.1655, 0.1651, 0.5396], ["Si", 0.3306, 0.4988, 0.5375], ["Si", 0.4988, 0.8341, 0.5388], ["Si", 0.5, 0.3317, 0.5373], ["Si", 0.6672, 0.6676, 0.5371], ["Si", 0.8324, 0.0007, 0.5391], ["Si", 0.6668, 0.1673, 0.5394], ["Si", 0.8344, 0.5002, 0.5384], ["Si", 0.001, 0.8337, 0.5393], ["Si", 0.9996, 0.3333, 0.5396], ["C", 0.1667, 0.5, 0.5251], ["C", 0.3333, 0.8333, 0.5251], ["C", 0.1667, 1.0, 0.5251], ["C", 0.3333, 0.3333, 0.5251], ["C", 0.5, 0.6667, 0.5251], ["C", 0.5, 0.1667, 0.5251], ["C", 0.6667, 0.5, 0.5251], ["C", 0.8333, 0.8333, 0.5251], ["C", 0.6667, 1.0, 0.5251], ["C", 0.8333, 0.3333, 0.5251], ["C", 0.0, 0.6667, 0.5251], ["C", 0.0, 0.1667, 0.5251], ["Si", 0.1667, 0.5, 0.4841], ["Si", 0.3333, 0.8333, 0.4841], ["Si", 0.1667, 1.0, 0.4841], ["Si", 0.3333, 0.3333, 0.4841], ["Si", 0.5, 0.6667, 0.4841], ["Si", 0.5, 0.1667, 0.4841], ["Si", 0.6667, 0.5, 0.4841], ["Si", 0.8333, 0.8333, 0.4841], ["Si", 0.6667, 1.0, 0.4841], ["Si", 0.8333, 0.3333, 0.4841], ["Si", 0.0, 0.6667, 0.4841], ["Si", 0.0, 0.1667, 0.4841], ["C", 0.1667, 0.6667, 0.4704], ["C", 0.3333, 0.0, 0.4704], ["C", 0.1667, 0.1667, 0.4704], ["C", 0.3333, 0.5, 0.4704], ["C", 0.5, 0.8333, 0.4704], ["C", 0.5, 0.3333, 0.4704], ["C", 0.6667, 0.6667, 0.4704], ["C", 0.8333, 0.0, 0.4704], ["C", 0.6667, 0.1667, 0.4704], ["C", 0.8333, 0.5, 0.4704], ["C", 0.0, 0.8333, 0.4704], ["C", 0.0, 0.3333, 0.4704], ["Si", 0.1667, 0.6667, 0.4296], ["Si", 0.3333, 0.0, 0.4296], ["Si", 0.1667, 0.1667, 0.4296], ["Si", 0.3333, 0.5, 0.4296], ["Si", 0.5, 0.8333, 0.4296], ["Si", 0.5, 0.3333, 0.4296], ["Si", 0.6667, 0.6667, 0.4296], ["Si", 0.8333, 0.0, 0.4296], ["Si", 0.6667, 0.1667, 0.4296], ["Si", 0.8333, 0.5, 0.4296], ["Si", 0.0, 0.8333, 0.4296], ["Si", 0.0, 0.3333, 0.4296], ["C", 1.0, 0.5, 0.4161], ["C", 0.1667, 0.8333, 0.4161], ["C", 0.0, 0.0, 0.4161], ["C", 0.1667, 0.3333, 0.4161], ["C", 0.3333, 0.6667, 0.4161], ["C", 0.3333, 0.1667, 0.4161], ["C", 0.5, 0.5, 0.4161], ["C", 0.6667, 0.8333, 0.4161], ["C", 0.5, 1.0, 0.4161], ["C", 0.6667, 0.3333, 0.4161], ["C", 0.8333, 0.6667, 0.4161], ["C", 0.8333, 0.1667, 0.4161], ["Si", 1.0, 0.5, 0.3751], ["Si", 0.1667, 0.8333, 0.3751], ["Si", 0.0, 0.0, 0.3751], ["Si", 0.1667, 0.3333, 0.3751], ["Si", 0.3333, 0.6667, 0.3751], ["Si", 0.3333, 0.1667, 0.3751], ["Si", 0.5, 0.5, 0.3751], ["Si", 0.6667, 0.8333, 0.3751], ["Si", 0.5, 1.0, 0.3751], ["Si", 0.6667, 0.3333, 0.3751], ["Si", 0.8333, 0.6667, 0.3751], ["Si", 0.8333, 0.1667, 0.3751], ["C", 0.1667, 0.6667, 0.3615], ["C", 0.3333, 0.0, 0.3615], ["C", 0.1667, 0.1667, 0.3615], ["C", 0.3333, 0.5, 0.3615], ["C", 0.5, 0.8333, 0.3615], ["C", 0.5, 0.3333, 0.3615], ["C", 0.6667, 0.6667, 0.3615], ["C", 0.8333, 0.0, 0.3615], ["C", 0.6667, 0.1667, 0.3615], ["C", 0.8333, 0.5, 0.3615], ["C", 0.0, 0.8333, 0.3615], ["C", 0.0, 0.3333, 0.3615], ["H", 0.1667, 0.6667, 0.3383], ["H", 0.3333, 0.0, 0.3383], ["H", 0.1667, 0.1667, 0.3383], ["H", 0.3333, 0.5, 0.3383], ["H", 0.5, 0.8333, 0.3383], ["H", 0.5, 0.3333, 0.3383], ["H", 0.6667, 0.6667, 0.3383], ["H", 0.8333, 0.0, 0.3383], ["H", 0.6667, 0.1667, 0.3383], ["H", 0.8333, 0.5, 0.3383], ["H", 0.0, 0.8333, 0.3383], ["H", 0.0, 0.3333, 0.3383], ["Si", 0.0007, 0.4966, 0.999], ["Si", 0.1685, 0.8351, 0.9986], ["Si", 0.9963, 0.9956, 0.9995], ["Si", 0.1679, 0.3251, 0.9986], ["Si", 0.331, 0.6652, 0.9965], ["Si", 0.3423, 0.1683, 0.9991], ["Si", 0.5029, 0.5016, 0.9976], ["Si", 0.6625, 0.8325, 0.9995], ["Si", 0.508, 0.0019, 0.0004], ["Si", 0.6733, 0.3369, 0.0002], ["Si", 0.8349, 0.6673, 0.9996], ["Si", 0.8361, 0.1659, 0.0105], ["C", 0.1656, 0.6658, 0.0123], ["C", 0.338, 0.0, 0.0128], ["C", 0.1687, 0.1615, 0.0127], ["C", 0.3331, 0.4975, 0.0115], ["C", 0.4981, 0.8312, 0.0134], ["C", 0.5051, 0.3359, 0.013], ["C", 0.6678, 0.6677, 0.0128], ["C", 0.8323, 0.9972, 0.0145], ["C", 0.6703, 0.1695, 0.015], ["C", 0.8372, 0.5014, 0.0135], ["C", 0.0015, 0.8332, 0.0133], ["C", 0.0047, 0.3327, 0.0139], ["Si", 0.1664, 0.667, 0.0534], ["Si", 0.3335, 0.9991, 0.0539], ["Si", 0.1679, 0.1656, 0.0538], ["Si", 0.3338, 0.4997, 0.0531], ["Si", 0.4983, 0.8315, 0.0539], ["Si", 0.5009, 0.3345, 0.0539], ["Si", 0.6659, 0.6662, 0.0538], ["Si", 0.8329, 0.9983, 0.0557], ["Si", 0.6661, 0.1671, 0.0559], ["Si", 0.8342, 0.5012, 0.0542], ["Si", 0.0009, 0.8332, 0.054], ["Si", 0.002, 0.3346, 0.0554], ["C", 0.1667, 0.5, 0.068], ["C", 0.3333, 0.8333, 0.068], ["C", 0.1667, 1.0, 0.068], ["C", 0.3333, 0.3333, 0.068], ["C", 0.5, 0.6667, 0.068], ["C", 0.5, 0.1667, 0.068], ["C", 0.6667, 0.5, 0.068], ["C", 0.8333, 0.8333, 0.068], ["C", 0.6667, 1.0, 0.068], ["C", 0.8333, 0.3333, 0.068], ["C", 0.0, 0.6667, 0.068], ["C", 0.0, 0.1667, 0.068], ["Si", 0.1667, 0.5, 0.109], ["Si", 0.3333, 0.8333, 0.109], ["Si", 0.1667, 1.0, 0.109], ["Si", 0.3333, 0.3333, 0.109], ["Si", 0.5, 0.6667, 0.109], ["Si", 0.5, 0.1667, 0.109], ["Si", 0.6667, 0.5, 0.109], ["Si", 0.8333, 0.8333, 0.109], ["Si", 0.6667, 1.0, 0.109], ["Si", 0.8333, 0.3333, 0.109], ["Si", 0.0, 0.6667, 0.109], ["Si", 0.0, 0.1667, 0.109], ["C", 0.1667, 0.6667, 0.1226], ["C", 0.3333, 0.0, 0.1226], ["C", 0.1667, 0.1667, 0.1226], ["C", 0.3333, 0.5, 0.1226], ["C", 0.5, 0.8333, 0.1226], ["C", 0.5, 0.3333, 0.1226], ["C", 0.6667, 0.6667, 0.1226], ["C", 0.8333, 0.0, 0.1226], ["C", 0.6667, 0.1667, 0.1226], ["C", 0.8333, 0.5, 0.1226], ["C", 0.0, 0.8333, 0.1226], ["C", 0.0, 0.3333, 0.1226], ["Si", 0.1667, 0.6667, 0.1635], ["Si", 0.3333, 0.0, 0.1635], ["Si", 0.1667, 0.1667, 0.1635], ["Si", 0.3333, 0.5, 0.1635], ["Si", 0.5, 0.8333, 0.1635], ["Si", 0.5, 0.3333, 0.1635], ["Si", 0.6667, 0.6667, 0.1635], ["Si", 0.8333, 0.0, 0.1635], ["Si", 0.6667, 0.1667, 0.1635], ["Si", 0.8333, 0.5, 0.1635], ["Si", 0.0, 0.8333, 0.1635], ["Si", 0.0, 0.3333, 0.1635], ["C", 1.0, 0.5, 0.177], ["C", 0.1667, 0.8333, 0.177], ["C", 0.0, 0.0, 0.177], ["C", 0.1667, 0.3333, 0.177], ["C", 0.3333, 0.6667, 0.177], ["C", 0.3333, 0.1667, 0.177], ["C", 0.5, 0.5, 0.177], ["C", 0.6667, 0.8333, 0.177], ["C", 0.5, 1.0, 0.177], ["C", 0.6667, 0.3333, 0.177], ["C", 0.8333, 0.6667, 0.177], ["C", 0.8333, 0.1667, 0.177], ["Si", 1.0, 0.5, 0.218], ["Si", 0.1667, 0.8333, 0.218], ["Si", 0.0, 0.0, 0.218], ["Si", 0.1667, 0.3333, 0.218], ["Si", 0.3333, 0.6667, 0.218], ["Si", 0.3333, 0.1667, 0.218], ["Si", 0.5, 0.5, 0.218], ["Si", 0.6667, 0.8333, 0.218], ["Si", 0.5, 1.0, 0.218], ["Si", 0.6667, 0.3333, 0.218], ["Si", 0.8333, 0.6667, 0.218], ["Si", 0.8333, 0.1667, 0.218], ["C", 0.1667, 0.6667, 0.2316], ["C", 0.3333, 0.0, 0.2316], ["C", 0.1667, 0.1667, 0.2316], ["C", 0.3333, 0.5, 0.2316], ["C", 0.5, 0.8333, 0.2316], ["C", 0.5, 0.3333, 0.2316], ["C", 0.6667, 0.6667, 0.2316], ["C", 0.8333, 0.0, 0.2316], ["C", 0.6667, 0.1667, 0.2316], ["C", 0.8333, 0.5, 0.2316], ["C", 0.0, 0.8333, 0.2316], ["C", 0.0, 0.3333, 0.2316], ["H", 0.1667, 0.6667, 0.2548], ["H", 0.3333, 0.0, 0.2548], ["H", 0.1667, 0.1667, 0.2548], ["H", 0.3333, 0.5, 0.2548], ["H", 0.5, 0.8333, 0.2548], ["H", 0.5, 0.3333, 0.2548], ["H", 0.6667, 0.6667, 0.2548], ["H", 0.8333, 0.0, 0.2548], ["H", 0.6667, 0.1667, 0.2548], ["H", 0.8333, 0.5, 0.2548], ["H", 0.0, 0.8333, 0.2548], ["H", 0.0, 0.3333, 0.2548], ["La", 0.5678, 0.5622, 0.6478], ["N", 0.1555, 0.8407, 0.6351], ["O", 0.3129, 0.8401, 0.7419], ["O", 0.671, 0.3699, 0.6278], ["O", 0.4867, 0.8635, 0.8352], ["O", 0.6901, 0.3313, 0.9651], ["La", 0.3757, 0.8695, 0.9346], ["La", 0.7227, 0.9963, 0.8015], ["N", 0.7804, 0.1823, 0.8383], ["O", 0.4421, 0.3256, 0.7762], ["O", 0.7246, 0.9674, 0.747], ["O", 0.8361, 0.1747, 0.6304], ["O", 0.1702, 0.3578, 0.705], ["O", 0.9882, 0.513, 0.6296], ["O", 0.5649, 0.2956, 0.8536], ["La", 0.5325, 0.0678, 0.8664], ["O", 0.163, 0.3242, 0.6307], ["O", 0.1224, 0.6216, 0.6869], ["La", 0.2103, 0.469, 0.9282], ["La", 0.5518, 0.0189, 0.7283], ["La", 0.7714, 0.9726, 0.6634], ["O", 0.3139, 0.0481, 0.8274], ["O", 0.6538, 0.2141, 0.9066], ["La", 0.9848, 0.6351, 0.9309], ["O", 0.9758, 0.9922, 0.6295], ["La", 0.7939, 0.1892, 0.9393], ["O", 0.2681, 0.6034, 0.7878], ["O", 0.2147, 0.703, 0.8972], ["O", 0.0016, 0.8587, 0.9078], ["O", 0.6667, 0.8499, 0.9649], ["La", 0.1605, 0.0718, 0.9338], ["La", 0.1375, 0.0954, 0.7994], ["O", 0.1019, 0.868, 0.7787], ["O", 0.8123, 0.1904, 0.6941], ["O", 0.1435, 0.6926, 0.8354], ["La", 0.3723, 0.3283, 0.7236], ["La", 0.9627, 0.1706, 0.7321], ["O", 0.9922, 0.4691, 0.964], ["O", 0.351, 0.0879, 0.6987], ["La", 0.903, 0.6339, 0.7723], ["O", 0.1711, 0.2219, 0.8957], ["La", 0.5853, 0.2689, 0.8046], ["La", 0.5647, 0.3676, 0.9304], ["La", 0.3086, 0.8512, 0.7964], ["O", 0.9762, 0.0054, 0.697], ["La", 0.3215, 0.643, 0.8562], ["La", 0.3666, 0.3408, 0.8637], ["La", 0.7601, 0.6849, 0.8356], ["La", 0.2187, 0.5865, 0.7328], ["N", 0.3675, 0.1923, 0.6307], ["La", 0.8193, 0.4079, 0.8702], ["O", 0.4468, 0.5726, 0.7374], ["O", 0.5037, 0.9978, 0.6298], ["O", 0.7789, 0.0059, 0.9062], ["O", 0.7224, 0.7211, 0.6783], ["La", 0.946, 0.1359, 0.8711], ["O", 0.5413, 0.8729, 0.6922], ["La", 0.4539, 0.5447, 0.7891], ["O", 0.8379, 0.6675, 0.9643], ["O", 0.1466, 0.2975, 0.9637], ["O", 0.9943, 0.4535, 0.7584], ["O", 0.968, 0.9833, 0.9648], ["N", 0.7665, 0.5486, 0.9016], ["O", 0.9069, 0.7157, 0.7265], ["La", 0.1383, 0.8746, 0.8661], ["O", 0.9623, 0.17, 0.786], ["O", 0.3263, 0.0286, 0.8961], ["O", 0.3596, 0.1762, 0.9638], ["O", 0.5119, 0.503, 0.9623], ["O", 0.1944, 0.3375, 0.8308], ["O", 0.9577, 0.9476, 0.8392], ["O", 0.5432, 0.0283, 0.9659], ["O", 0.6439, 0.8082, 0.6272], ["O", 0.338, 0.6414, 0.6284], ["La", 0.5485, 0.2036, 0.661], ["La", 0.9547, 0.6948, 0.6633], ["N", 0.7203, 0.7008, 0.7869], ["O", 0.1619, 0.1341, 0.7484], ["La", 0.0275, 0.3996, 0.8048], ["La", 0.1738, 0.1248, 0.6579], ["La", 0.0185, 0.3746, 0.6635], ["O", 0.5562, 0.061, 0.7809], ["O", 0.1706, 0.847, 0.9627], ["O", 0.5167, 0.57, 0.838], ["N", 0.3207, 0.6693, 0.96], ["La", 0.1403, 0.9278, 0.7276], ["O", 0.8053, 0.6576, 0.6262], ["O", 0.9639, 0.3484, 0.9024], ["O", 0.5243, 0.3984, 0.6842], ["La", 0.6987, 0.7521, 0.7268], ["La", 0.3349, 0.7991, 0.6599], ["La", 0.7616, 0.7872, 0.929], ["O", 0.8126, 0.4925, 0.8165], ["O", 0.3849, 0.5281, 0.8923]]}, "definitions": "The barrier for holes is the channel's valence edge less the insulator's, and that for electrons is the insulator's conduction edge less the channel's. By our own rule, the glass's valence edge passes over one filled level for every 20 anions, which in oxides usually puts it 0.2 to 0.7 eV under the highest, and with nitrogen can put it further. Its conduction edge passes over up to as many empty levels that are spread over fewer than ten atoms.", "run_times": ["r²SCAN and HSE06 on the channel's crystal (8 atoms): 8 s on 16 vCPUs (Intel Xeon).", "melt, quench and vibrations of the glass with PET-MAD, 6 runs (90 atoms): 1,530 to 3,086 s each on 4 vCPUs (AMD EPYC).", "r²SCAN relaxation of the glass in the DFT code, 6 runs (90 atoms): 169 to 448 s each on 16 vCPUs (AMD EPYC, Intel Xeon).", "levels of the glass in the DFT code, once with HSE06 and twice with dielectric-dependent PBE0, 6 runs (90 atoms): 265 to 980 s each on 16 vCPUs (AMD EPYC, Intel Xeon).", "melt and quench of the insulator on the channel with PET-MAD, 10 runs (262 atoms): 1,226 to 5,669 s each on 16 vCPUs (AMD EPYC, Intel Xeon).", "r²SCAN relaxation of the stack in the DFT code, 10 runs (358 atoms): 245 to 482 s each on 16 vCPUs (AMD EPYC, Intel Xeon)."]}